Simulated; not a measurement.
{"formula": "SrPdPtGa5", "space_group": "Imm2", "property": "Bader charges", "method": {"name": "r²SCAN, with Bader's analysis of the density", "program": "our DFT code", "known_error": "In our tests on over 100 crystals, our DFT code's and VASP's mean charges of an element differed by 0.01 e in the median, and by about 0.3 e at most, in perchlorates, where our DFT code's match a calculation with all the electrons."}, "notes": ["Sites are numbered by element in the order of the structure's list, and are given only where an element's atoms differ by 0.05 e or more.", "A Bader charge is not an oxidation state: in a salt it's usually smaller, and in an alloy it also counts how the atoms share the space.", "Our own script averages the atoms' charges, and gives any maximum of the density on a bond between two like atoms of a non-metal or metalloid to those atoms.", "Electrons between the atoms, as in an electride, count as an atom's unless the density has a maximum there.", "The values leave out spin–orbit coupling."], "values": {"mean_charges_e": {"Sr": 1.41, "Pd": -1.02, "Pt": -1.44, "Ga": 0.21}, "charges_of_unlike_sites_e": {"Ga1": 0.25, "Ga2": 0.18, "Ga3": 0.22}, "mean_basin_volumes_Å3": {"Sr": 18.9, "Pd": 21.6, "Pt": 24.7, "Ga": 17.1}}, "structure": {"cell": {"a": 4.124, "b": 7.238, "c": 10.099}, "sites": [["Sr", "2a", 0, 0, 0], ["Pd", "2b", 0, 0.5, 0.2374], ["Pt", "2b", 0, 0.5, 0.7616], ["Ga", "2b", 0, 0.5, 0.001], ["Ga", "4d", 0, 0.1919, 0.6451], ["Ga", "4d", 0, 0.1925, 0.3501]], "relaxed_in": "r²SCAN", "starting_structure": "a calculated one from the Open Quantum Materials Database"}, "ground_state": {"method": "r²SCAN", "program": "our DFT code", "energy_above_hull_meV_per_atom": 41, "magnetic_order": "none"}, "run_times": {"this_property": ["Our DFT code, r²SCAN single point with Bader charges (8 atoms, 576 k-points): 45 s on 4 vCPUs (AMD EPYC)."]}}